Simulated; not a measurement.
{"material": "amorphous SiO₂/largely crystalline HfO₂ with an oxide layer of 75% Pa and 25% B", "family": "dipole layers between amorphous silica and largely crystalline hafnia", "design": {"dopant": "B", "codopant": "Pa", "share": 75}, "added_cations_1e14_per_cm2": {"B": 1.81, "Pa": 5.44}, "method": "Learned potentials made this structure. NEP89 quenched the two films, and PET-MAD relaxed them, and then, with every mass set to 25 u, melted the middle of the stack at 5000 K, held it at 3200 K for 4.5 ps, cooled it to 1400 K in 9 ps and then to 100 K, and relaxed it. r²SCAN at 500 eV (PAW, Γ point, dipole correction) then relaxed it for up to 12 steps, towards 0.12 eV/Å. Atoms tagged 0 stayed where the potentials put them, and those tagged 2 moved as one body. The undoped stacks' and crystalline oxides' values were calculated beforehand in the DFT code, with the same PAW files. A threshold shift is the vacuum step of a blank, which is the same stack with a layer of HfO₂, less this stack's.", "check_against_measurements": "This method missed its check: for six elements, differences between mean shifts were 0.32 V off, where 0.25 was allowed and predicting no change gives 0.44. That supports a large change's direction, and not its size. The other quantities are unchecked. No measured shift was compared for B. No measured shift was compared for Pa.", "limits": "There is no silicon channel, gate metal or fixed charge, and the layer was put at the interface by hand. The potentials have no explicit long-range electrostatics. PET-MAD's energies favour large dipoles more than r²SCAN's do, so it probably exaggerates differences between layers. The slab's free faces can set its gap. The melt's height is fixed by an assumed volume for each oxide, which the added thickness mostly repeats.", "note": "This is one small glass. Its step scatters from glass to glass by 0.6 to 1.2 V, depending on the layer, so only the mean of many is a prediction. A state's shares are as the DFT code divides it among the atoms, and another division would give other shares.", "zero_of_the_shifts": "The blank only adds HfO₂ to HfO₂, which should shift nothing, yet its vacuum step lies 0.26 ± 0.05 V from that of the stack with no layer, for an unknown cause. So the zero of these shifts is unsure by about that much, and those from the blank were mostly more negative than the measured ones. This layer's mean shift is negative from the blank and positive from the stack with no layer, so the calculation doesn't show which way it moves a threshold.", "threshold_shift_of_all_cells_V": {"mean": -0.244, "standard_error": 0.064, "cells": 126, "mean_from_the_stack_with_no_layer": 0.022}, "r2SCAN": {"vacuum_step_hafnia_less_silica_eV": -0.745, "slab_gap_eV": 2.466, "highest_filled_state_shares": {"Si": 0.0, "O": 0.95, "Hf": 0.05, "Pa": 0.0, "B": 0.0}, "lowest_empty_state_shares": {"Si": 0.0, "O": 0.08, "Hf": 0.0, "Pa": 0.92, "B": 0.0}, "threshold_shift_V": -0.651, "largest_force_left_eV_per_angstrom": 0.164, "dopants": {"B": {"effective_coordination_number": 2.99, "oxygen_bond_angstrom": 1.374, "share_of_its_oxygens_on_Si": 0.5, "share_of_its_oxygens_on_Hf": 0.17}, "Pa": {"effective_coordination_number": 4.98, "oxygen_bond_angstrom": 2.174, "share_of_its_oxygens_on_Si": 0.34, "share_of_its_oxygens_on_Hf": 0.55}}, "Si_O_Si_bridges": 41, "oxygens_on_one_Si": 14, "O_O_bonds": 0}, "structure_from_the_learned_potentials": {"cell_angstrom": [10.5, 10.5, 30.0], "elements": "Si O O Si O O O O O O O O O O Si O O O O Si O Si O Si O O O Si O O Si O Si Si O O O O O Si O O Si Si Si Si Si O O O O O O Si Si O O O Si Si Si Si O O O O O O Si Si O O O O Hf O O Hf Hf O O Hf O O O O O Hf Hf O O Hf Hf O O Hf O O O O O Hf O O O Hf Hf Hf O O Hf O O O Hf O O O O O O O O Hf O Hf Hf Hf Hf O O O O O O O O Hf Hf Hf Hf O O O O O O O O O Pa O B O O O Pa Pa Pa O O O O B O O Pa O O Pa", "tags": "10011111001101001000000010101101100110010001010000011001001111001111100122122122222111111222112121112121222112121222112211221121211122121222111111111111111111111111111111", "positions_angstrom": [[5.563, 4.929, 10.03], [6.033, 1.217, 6.525], [3.886, 8.082, 8.841], [10.276, 6.286, 14.22], [7.066, 1.566, 14.407], [8.264, 6.262, 11.684], [10.352, 0.049, 9.947], [6.977, 1.563, 10.666], [4.447, 2.524, 8.251], [1.002, 2.716, 5.488], [10.316, 1.898, 14.201], [9.205, 2.558, 11.715], [8.086, 0.843, 8.211], [1.644, 8.285, 10.024], [3.244, 1.565, 8.781], [6.092, 9.52, 8.057], [0.116, 6.065, 12.652], [9.304, 9.105, 8.26], [6.905, 5.936, 6.253], [1.547, 9.244, 6.092], [5.449, 5.414, 8.504], [9.769, 4.477, 8.721], [0.288, 3.91, 7.62], [2.596, 6.413, 6.215], [7.759, 4.253, 13.316], [10.462, 9.365, 5.813], [7.941, 9.72, 10.334], [6.982, 0.121, 7.227], [0.511, 7.537, 14.879], [4.097, 4.279, 10.312], [2.14, 1.703, 6.103], [1.896, 2.998, 16.106], [6.723, 10.492, 11.032], [4.805, 9.402, 9.028], [7.857, 9.764, 6.159], [8.967, 3.19, 9.302], [4.321, 3.065, 12.516], [8.753, 5.523, 8.03], [1.642, 5.239, 5.617], [3.446, 4.222, 11.794], [5.622, 3.816, 6.352], [9.032, 7.354, 6.196], [8.516, 5.862, 6.466], [7.624, 5.84, 13.103], [4.952, 2.414, 6.701], [0.548, 9.237, 10.785], [9.152, 8.893, 6.624], [4.192, 6.049, 6.195], [2.104, 0.169, 5.551], [2.278, 7.878, 5.51], [9.487, 4.816, 5.605], [2.519, 1.735, 10.248], [1.089, 10.157, 11.999], [5.515, 5.344, 6.868], [2.284, 7.912, 8.592], [5.348, 9.785, 10.512], [2.138, 6.531, 7.77], [2.01, 1.713, 7.739], [8.912, 10.308, 9.209], [6.165, 0.302, 13.93], [9.833, 6.436, 11.265], [8.015, 2.854, 10.62], [3.814, 0.082, 8.619], [1.738, 9.137, 7.695], [10.263, 5.437, 10.027], [9.979, 8.051, 11.089], [6.863, 4.047, 10.459], [1.869, 3.86, 11.832], [3.893, 2.156, 13.771], [0.465, 4.179, 6.03], [3.65, 2.209, 5.753], [6.803, 10.189, 12.598], [7.315, 10.063, 24.446], [2.067, 3.052, 24.463], [6.882, 8.324, 20.103], [2.068, 10.057, 24.451], [4.511, 6.549, 24.512], [2.109, 8.283, 20.387], [5.94, 3.052, 22.972], [9.755, 3.056, 24.509], [7.315, 3.06, 24.439], [0.695, 10.058, 22.979], [9.756, 6.559, 24.503], [3.397, 3.308, 20.071], [10.272, 6.483, 17.203], [3.27, 9.838, 19.928], [3.26, 6.591, 19.794], [7.61, 6.342, 16.583], [9.902, 6.507, 19.208], [2.067, 6.559, 24.462], [4.511, 3.047, 24.507], [0.697, 3.059, 22.988], [2.189, 4.844, 20.416], [6.264, 10.02, 20.937], [10.08, 4.807, 22.694], [4.25, 6.857, 17.942], [2.103, 8.305, 22.499], [0.808, 9.918, 20.856], [10.189, 3.328, 17.291], [5.622, 8.185, 18.564], [7.352, 8.307, 22.494], [9.911, 10.006, 19.339], [10.078, 8.308, 22.688], [7.735, 10.241, 18.86], [2.106, 4.81, 22.506], [8.61, 8.308, 24.076], [3.359, 1.3, 24.084], [7.119, 1.368, 20.306], [6.29, 6.525, 20.819], [7.353, 4.815, 22.49], [0.933, 8.355, 16.666], [4.51, 10.05, 24.51], [7.877, 6.176, 18.525], [9.756, 10.058, 24.502], [8.606, 1.307, 24.073], [7.35, 1.308, 22.488], [0.876, 3.153, 20.828], [8.934, 8.226, 19.897], [10.079, 1.31, 22.689], [4.824, 1.3, 22.688], [2.783, 7.771, 17.084], [6.196, 3.088, 20.95], [4.829, 4.804, 22.697], [3.359, 8.299, 24.085], [5.834, 1.532, 17.12], [7.104, 4.71, 20.114], [8.607, 4.807, 24.076], [1.134, 4.712, 16.792], [5.941, 10.053, 22.977], [7.971, 8.291, 16.552], [4.405, 3.061, 15.054], [5.559, 4.648, 18.626], [2.103, 1.312, 22.5], [4.827, 8.301, 22.694], [5.642, 6.236, 16.496], [7.317, 6.558, 24.455], [0.956, 4.88, 18.846], [0.698, 6.558, 22.985], [5.946, 6.554, 22.982], [3.362, 4.8, 24.09], [9.884, 3.014, 19.322], [3.885, 5.629, 12.564], [9.218, 1.237, 20.186], [5.21, 1.21, 19.391], [8.562, 6.468, 14.362], [9.172, 4.811, 20.145], [7.362, 4.261, 16.129], [6.23, 9.7, 15.103], [7.827, 2.961, 19.072], [3.528, 1.556, 17.834], [2.811, 1.343, 20.017], [0.056, 4.883, 15.003], [5.15, 6.099, 12.31], [2.33, 1.786, 13.604], [10.041, 9.858, 17.303], [4.648, 0.744, 13.721], [8.638, 2.976, 14.794], [5.119, 3.876, 16.789], [0.785, 1.321, 16.375], [3.243, 5.044, 17.153], [8.826, 1.393, 16.359], [6.078, 6.315, 13.316], [0.87, 1.283, 18.715], [4.861, 1.34, 18.092], [0.835, 6.56, 20.87], [1.694, 10.094, 15.907], [1.021, 1.862, 11.905], [0.805, 8.264, 18.85], [5.591, 6.237, 11.016], [7.425, 10.273, 16.739]]}, "structure_after_r2SCAN": {"cell_angstrom": [10.5, 10.5, 30.0], "elements": "Si O O Si O O O O O O O O O O Si O O O O Si O Si O Si O O O Si O O Si O Si Si O O O O O Si O O Si Si Si Si Si O O O O O O Si Si O O O Si Si Si Si O O O O O O Si Si O O O O Hf O O Hf Hf O O Hf O O O O O Hf Hf O O Hf Hf O O Hf O O O O O Hf O O O Hf Hf Hf O O Hf O O O Hf O O O O O O O O Hf O Hf Hf Hf Hf O O O O O O O O Hf Hf Hf Hf O O O O O O O O O Pa O B O O O Pa Pa Pa O O O O B O O Pa O O Pa", "tags": "10011111001101001000000010101101100110010001010000011001001111001111100122122122222111111222112121112121222112121222112211221121211122121222111111111111111111111111111111", "positions_angstrom": [[5.524, 4.93, 10.029], [6.033, 1.217, 6.525], [3.886, 8.082, 8.841], [10.358, 6.043, 14.201], [7.042, 1.576, 14.177], [8.308, 6.167, 11.672], [10.308, 0.025, 10.021], [7.013, 1.514, 10.652], [4.447, 2.524, 8.251], [1.002, 2.716, 5.488], [10.49, 1.795, 13.907], [9.006, 2.661, 11.912], [8.086, 0.843, 8.211], [1.61, 8.245, 10.01], [3.244, 1.565, 8.781], [6.092, 9.52, 8.057], [0.172, 5.923, 12.614], [9.304, 9.105, 8.26], [6.905, 5.936, 6.253], [1.547, 9.244, 6.092], [5.449, 5.414, 8.504], [9.769, 4.477, 8.721], [0.288, 3.91, 7.62], [2.596, 6.413, 6.215], [7.513, 4.268, 13.329], [10.462, 9.365, 5.813], [7.903, 9.64, 10.256], [6.982, 0.121, 7.227], [0.671, 7.228, 14.886], [4.096, 4.228, 10.368], [2.14, 1.703, 6.103], [1.929, 2.624, 15.933], [6.735, 10.439, 10.994], [4.805, 9.402, 9.028], [7.857, 9.764, 6.159], [9.009, 3.2, 9.411], [4.463, 2.825, 12.486], [8.753, 5.523, 8.03], [1.642, 5.239, 5.617], [3.582, 4.061, 11.893], [5.622, 3.816, 6.352], [9.032, 7.354, 6.196], [8.516, 5.862, 6.466], [7.63, 5.85, 13.101], [4.952, 2.414, 6.701], [0.533, 9.18, 10.798], [9.152, 8.893, 6.624], [4.192, 6.049, 6.195], [2.104, 0.169, 5.551], [2.278, 7.878, 5.51], [9.487, 4.816, 5.605], [2.539, 1.712, 10.256], [1.156, 10.062, 11.993], [5.515, 5.344, 6.868], [2.284, 7.912, 8.592], [5.327, 9.786, 10.52], [2.138, 6.531, 7.77], [2.01, 1.713, 7.739], [8.901, 10.298, 9.204], [6.316, 0.158, 13.879], [9.868, 6.375, 11.265], [7.957, 2.876, 10.664], [3.814, 0.082, 8.619], [1.738, 9.137, 7.695], [10.316, 5.438, 9.993], [9.981, 8.001, 11.156], [6.81, 4.025, 10.433], [2.008, 3.703, 12.028], [4.034, 1.88, 13.724], [0.465, 4.179, 6.03], [3.65, 2.209, 5.753], [6.939, 10.075, 12.532], [7.505, 9.632, 24.431], [2.257, 2.621, 24.448], [7.063, 7.885, 20.091], [2.258, 9.626, 24.436], [4.701, 6.118, 24.497], [2.272, 7.888, 20.375], [6.13, 2.621, 22.957], [9.945, 2.625, 24.494], [7.505, 2.628, 24.424], [0.885, 9.626, 22.964], [9.946, 6.128, 24.488], [3.585, 2.89, 20.186], [10.469, 6.101, 17.181], [3.414, 9.468, 19.94], [3.393, 6.177, 19.761], [7.77, 5.939, 16.571], [10.079, 6.094, 19.187], [2.257, 6.128, 24.447], [4.701, 2.616, 24.492], [0.887, 2.627, 22.973], [2.355, 4.434, 20.402], [6.469, 9.584, 20.92], [10.27, 4.376, 22.679], [4.401, 6.409, 17.928], [2.293, 7.874, 22.484], [0.969, 9.497, 20.847], [10.36, 2.881, 17.292], [5.75, 7.7, 18.606], [7.542, 7.875, 22.479], [10.084, 9.614, 19.34], [10.268, 7.877, 22.673], [7.915, 9.842, 18.835], [2.296, 4.378, 22.491], [8.8, 7.876, 24.061], [3.549, 0.868, 24.07], [7.28, 0.934, 20.301], [6.484, 6.084, 20.806], [7.543, 4.384, 22.475], [1.142, 8.018, 16.663], [4.7, 9.618, 24.495], [8.066, 5.751, 18.502], [9.946, 9.626, 24.487], [8.796, 0.876, 24.058], [7.54, 0.877, 22.473], [1.071, 2.71, 20.795], [9.115, 7.809, 19.869], [10.269, 0.879, 22.674], [5.014, 0.869, 22.673], [2.96, 7.38, 17.055], [6.389, 2.664, 20.927], [5.019, 4.372, 22.682], [3.549, 7.868, 24.07], [6.024, 1.15, 17.14], [7.278, 4.285, 20.091], [8.797, 4.376, 24.062], [1.268, 4.31, 16.748], [6.131, 9.622, 22.962], [8.002, 7.914, 16.587], [4.463, 2.743, 15.041], [5.709, 4.243, 18.598], [2.293, 0.881, 22.485], [5.017, 7.87, 22.679], [5.797, 5.778, 16.483], [7.507, 6.127, 24.44], [1.125, 4.45, 18.81], [0.888, 6.127, 22.97], [6.136, 6.122, 22.967], [3.552, 4.369, 24.075], [10.06, 2.6, 19.327], [4.072, 5.417, 12.706], [9.391, 0.823, 20.201], [5.358, 0.764, 19.404], [8.668, 6.316, 14.347], [9.355, 4.396, 20.129], [7.58, 3.89, 16.047], [6.605, 9.585, 15.029], [8.019, 2.534, 19.053], [3.751, 1.388, 17.866], [2.954, 0.963, 20.033], [0.063, 4.595, 14.933], [5.216, 6.085, 12.341], [2.489, 1.486, 13.503], [10.099, 9.543, 17.259], [4.75, 0.441, 13.719], [8.699, 2.825, 14.362], [5.316, 3.471, 16.757], [0.792, 0.99, 16.314], [3.383, 4.594, 17.12], [9.009, 1.014, 15.902], [6.153, 6.504, 13.276], [1.041, 0.85, 18.669], [5.048, 1.014, 18.114], [1.006, 6.151, 20.836], [1.798, 9.784, 15.923], [1.132, 1.735, 11.948], [0.97, 7.916, 18.808], [5.559, 6.231, 11.017], [7.763, 9.942, 16.723]]}, "run_times": ["melt and quench of 2 cells with the learned potential PET-MAD, 64 runs (170 atoms): 2,174 to 5,826 s each on 4 vCPUs (AMD EPYC, Intel Xeon).", "r²SCAN relaxation, 128 runs (170 atoms): 224 to 2,794 s each on 16 vCPUs (AMD EPYC, Intel Xeon).", "HSE06 single point, 4 runs (170 atoms): 547 to 1,471 s each on 16 vCPUs (AMD EPYC, Intel Xeon)."]}